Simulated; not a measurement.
{"formula": "Sr2SmSbO6", "space_group": "P2_1/c", "property": "band gap", "method": {"name": "HSE06, without phonons or spin–orbit coupling, but for the values that name the coupling", "program": "our DFT code"}, "notes": ["Real 4f levels can lie within the gap, and absorb light below it.", "Coordinates of k are in the reciprocal axes of the conventional cell.", "The remaining notes are on the crystal's structure and ground state.", "Sm is calculated as trivalent, with its 4f electrons held in the core, so their moment and levels are left out. Its PAW file is pslibrary's, regenerated with an added f projector that was set by agreement with VASP.", "Sm's empty 4f level may really lie below the conduction band, and narrow the gap.", "The ground state's values with spin–orbit coupling are our DFT code's without it, plus the changes that VASP finds in r²SCAN, since our DFT code can't add it with our PAW files that hold 4f electrons in the core."], "caution": "The crystal's structure or ground state is in some doubt; see the notes after the results.", "values": {"band_gap_eV": 5.63, "gap_type": "indirect", "valence_top_at": "zone-boundary point k = (0, 0.5, 0.5)", "conduction_bottom_at": "Γ", "least_direct_gap_eV": 5.75, "least_direct_gap_at": "Γ", "band_gap_with_spin_orbit_eV": 5.61, "least_direct_gap_with_spin_orbit_eV": 5.75}, "structure": {"cell": {"a": 5.859, "b": 5.948, "c": 10.159, "beta": 124.89}, "sites": [["Sr", "4e", 0.2602, 0.0388, 0.7503], ["Sm", "2a", 0, 0, 0], ["Sb", "2d", 0.5, 0, 0.5], ["O", "4e", 0.1845, 0.0268, 0.2691], ["O", "4e", 0.2714, 0.6933, 0.0429], ["O", "4e", 0.3582, 0.2276, 0.0473]], "relaxed_in": "r²SCAN", "starting_structure": "a calculated one from the Materials Project"}, "ground_state": {"method": "r²SCAN", "program": "our DFT code", "energy_above_hull_meV_per_atom": 0, "band_gap_eV": 4.64, "band_gap_with_spin_orbit_eV": 4.63, "magnetic_order_without_4f_moments": "none"}, "notes_on_the_results": {"notes": ["The gap with spin–orbit coupling is HSE06's, less the 0.02 eV that the coupling takes from the gap in VASP's r²SCAN on this structure. That is only an estimate. The least direct gap with it is estimated in the same way. The coupling can't be added in our DFT code, since our PAW files with 4f electrons in the core are only scalar-relativistic.", "The remaining notes are on the crystal's structure and ground state.", "Learned potentials relaxed some other structures of this formula and put them higher, and DFT didn't calculate them, so one may still be lower."], "on_the_method": {"known_error": "In our tests on crystals other than halides to which it gave 4 to 6 eV, HSE06 missed 14 measured band gaps by 0.4 eV on average, nearly always too narrow, and 28 edges of absorption by as much, either way."}}, "run_times": {"this_property": ["Our DFT code, HSE06 single point with band energies (20 atoms, 24 k-points, bands at 5 k-points): 2.0 min on 16 vCPUs (AMD EPYC)."]}}